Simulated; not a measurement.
{"formula": "Ga3BN4", "space_group": "Cm", "property": "core-level shift in X-ray photoemission", "of": {"line": "N 1s", "reference": "TiN, in space group 225"}, "method": {"name": "r²SCAN without spin–orbit coupling, with a core electron taken out of one atom in a supercell of 72 atoms, and the valence electrons relaxed (ΔSCF). Our own script subtracts the reference crystal's result", "program": "VASP 6.6.1, with our DFT code and pydefect 0.10.1 for a charged supercell's images", "known_error": "In our tests on 31 lines of mostly covalent crystals with a gap and no oxygen or halogen, it missed the measured shifts by 0.3 eV on average, usually too high, and by about 0.9 in diamond, AlN and ZnS, while in ionic oxides most shifts were about 1 eV too high."}, "notes": ["The hole leaves the supercell charged. The screening part includes a correction of +0.43 eV for its periodic images, with the electrons' permittivity of 5.3 to 5.5 that our DFT code gives in r²SCAN.", "Counted from the valence band's top, as the known error's measurements of such crystals are too, a shift tells as much of that top as of the atom's charge. Counted from the Fermi level, as most spectra are, the line would lie higher by up to that top's real distance from the conduction band. The top is r²SCAN's, whose error differs between kinds of state, so a small shift between two crystals with unlike tops may be the functional's.", "The sites of N are numbered as the structure lists them, and a value without a site is the mean over its atoms.", "A positive shift is a higher binding energy than the reference's. The initial-state part is from the level's depth in the ground state, and the screening part is positive where the hole is screened less well than in the reference. Satellites, vibrations and surfaces are left out.", "The level's depth is from the crystal's own cell, and the screening part from two runs of the supercell with the same settings, with the hole and without. There the hole's atom is a species of its own, and the others may have softer PAW files.", "The reference was calculated at its measured structure.", "The remaining notes are on the crystal's structure and ground state.", "The gap in r²SCAN is typically 20 to 30% too narrow, by our tests."], "caution": "The crystal's structure or ground state is in some doubt; see the notes after the results.", "structure": {"cell": {"a": 11.122, "b": 3.045, "c": 5.264, "beta": 117}, "sites": [["Ga", "2a", 0, 0, 0], ["Ga", "2a", 0.2404, 0, 0.5795], ["Ga", "2a", 0.4822, 0, 0.4809], ["B", "2a", 0.7351, 0, 0.0501], ["N", "2a", 0.0517, 0, 0.3894], ["N", "2a", 0.2871, 0, 0.256], ["N", "2a", 0.5748, 0, 0.8993], ["N", "2a", 0.8011, 0, 0.8373]], "relaxed_in": "r²SCAN", "starting_structure": "an ordered model of a disordered alloy, made by putting other elements into a structure from the Materials Project or the Crystallography Open Database and relaxing it with the learned potential PET-OMat"}, "values": {"binding_energy_from_the_valence_band_top_eV": 396.09, "binding_energy_shift_eV": -1.08, "initial_state_part_eV": -2.11, "screening_part_eV": 1.03, "binding_energy_from_the_valence_band_top_by_site_eV": {"N1": 395.66, "N2": 396.3, "N3": 396.14, "N4": 396.26}, "binding_energy_shift_by_site_eV": {"N1": -1.51, "N2": -0.88, "N3": -1.03, "N4": -0.91}, "initial_state_part_by_site_eV": {"N1": -2.64, "N2": -1.71, "N3": -2.13, "N4": -1.95}, "screening_part_by_site_eV": {"N1": 1.13, "N2": 0.84, "N3": 1.1, "N4": 1.05}, "counted_from": "the valence band's top", "reference_counted_from": "the Fermi level"}, "ground_state": {"method": "r²SCAN", "program": "our DFT code", "energy_above_hull_meV_per_atom": 271, "magnetic_order": "none"}, "notes_on_the_results": {"notes": ["The remaining notes are on the crystal's structure and ground state.", "Another structure of this formula, one from the Materials Project in space group P-43m, lies 45 meV per atom below the crystal."]}, "run_times": {"this_property": ["Our DFT code, r²SCAN DFPT permittivity and Born charges with their ground state (8 atoms, 240 k-points, further k-points of its own for the field's response): 15 s on 16 vCPUs (AMD EPYC).", "pydefect, image-charge correction: 2 s on 4 vCPUs (AMD EPYC).", "Its runs, timed or not, include those on its reference."]}}